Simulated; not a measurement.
{"formula": "MnAu5", "space_group": "P4/mmm", "property": "electric field gradients and quadrupole couplings", "method": {"name": "r²SCAN", "program": "dft", "known_error": "In our tests on 74 crystals, none a known magnet or with a U, 83 quadrupole couplings lay typically 10% from the measured ones, but small ones can be far off, and in four salts with nearly degenerate d orbitals Fe's Mössbauer splittings were mostly 1.6 to 3 times too large."}, "notes": ["Spin–orbit coupling is left out, which can move the gradients at and beside Au. In our tests it moved some heavy elements' by next to nothing, and Bi's in Bi₂Se₃ by over half.", "The gradients are those of the magnetic state, whose order, uneven filling of the orbitals or slight distortion can give a site a gradient or an asymmetry that the structure's symmetry forbids. An NQR line leaves out the hyperfine field of that order, which would split it.", "The remaining notes are on the crystal's structure and ground state.", "r²SCAN can give a metal moments that are too large, or that the real one lacks, and can choose the wrong order."], "caution": "Some of these results are doubtful; see the notes after them.", "structure": {"cell": {"a": 2.993, "c": 11.528}, "sites": [["Mn", "1a", 0, 0, 0], ["Au", "1d", 0.5, 0.5, 0.5], ["Au", "2g", 0, 0, 0.3294], ["Au", "2h", 0.5, 0.5, 0.1536]], "relaxed_in": "r²SCAN", "starting_structure": "a calculated one from the Alexandria database"}, "values": {"sites": null}, "ground_state": {"method": "r²SCAN", "program": "dft", "energy_above_hull_meV_per_atom": 45, "magnetic_order": "ferromagnetic", "kind_of_order_is_decided_in_this_method": false}, "notes_on_the_results": {"notes": ["The gradients are for atoms at rest. Vzz is the tensor's principal value of largest size, in 10²¹ V/m², and η its asymmetry. C_Q is the size of eQVzz/h, for ¹⁹⁷Au, which has spin 3/2 and Q = +547 mb (Stone, IAEA, INDC(NDS)-0833, 2021). A site's number counts its element's sites in the structure's order. None is given as a value, since a gradient at Au didn't settle.", "The gradient at Au1 didn't settle, since its Vzz of about −0.57 changes by 0.28 on a coarser mesh of k-points.", "At Au2, Vzz = +1.15 along c and η = 0, so ¹⁹⁷Au has C_Q = 15.2 MHz and its NQR line at 7.58 MHz. A coarser mesh of k-points changes it by 6%.", "At Au3, Vzz = −2.73 along c and η = 0, so ¹⁹⁷Au has C_Q = 36.1 MHz and its NQR line at 18.0 MHz.", "By Löwdin's projections, Au2's d orbitals hold 9.79 electrons, and dxy + dx²−y² − (dxz + dyz)/2 − dz² is +0.01, with z along the axis of Vzz; Au3's d orbitals hold 9.73 electrons, and dxy + dx²−y² − (dxz + dyz)/2 − dz² is +0.01, with z along the axis of Vzz. These counts move charge from anions to cations, so they compare only between sites with like neighbours, and to about 0.03 electron. A positive imbalance makes Vzz more positive, but uneven p orbitals, which aren't counted, often outweigh it.", "Vzz at other sites: Mn −0.19.", "At another element's site that isn't called unsure, a coarser mesh of k-points may change the gradient by up to a quarter, or by 0.04 × 10²¹ V/m² where it is small.", "The remaining notes are on the crystal's structure and ground state.", "Started from a learned potential's guess instead, DFT relaxes the crystal into another form, with space group P4/mmm and 17.38 Å³ per atom, which is 21 meV per atom lower.", "Another structure of this formula, one from Alexandria in space group Pmmn, lies 31 meV per atom below the crystal.", "The magnetic order is undecided, since the lowest states are too close to rank with confidence.", "The magnetic order is in doubt, since the runs that ranked the orders may have filled the orbitals differently."]}, "run_times": {"this_property": ["r²SCAN single point with electric field gradients, 2 runs (6 atoms, spin-polarised, 800 eV cutoff): 30 s (1,800 k-points) and 3.0 min (3,610 k-points) on 16 vCPUs.", "r²SCAN single point (6 atoms, 864 k-points, spin-polarised): 91 s on 4 vCPUs (Intel Xeon).", "Together these used 61 vCPU-minutes."]}}